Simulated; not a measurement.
{"property": "XPS core-level shifts at a defect", "host": "hexagonal La₂O₃", "formula": "La2O3", "space_group": "P-3m1", "defect": "N on a site of O next to Si on a site of La", "symbol": "N_O–Si_La(+2)", "charge": 2, "series": ["Core-level shifts of N in hexagonal La₂O₃", "Core-level shifts of Si in hexagonal La₂O₃", "Core-level shifts of the host's atoms around a guest on a site of O next to Si on a site of La in hexagonal La₂O₃"], "method": "Every value is calculated by DFT, and not measured, in the plane-wave PAW program VASP 6.6.1. The cell has 120 sites, on a lattice from r²SCAN in our DFT code, with one mean-value k-point, a cutoff of 410 eV and the PAW files La, N, O and Si_GW. The start is the lowest state of this charge in an earlier search of many sites, shapes and spins, in r²SCAN and HSE06. Its relaxation is in the meta-GGA r²SCAN, as a closed shell. That state's bonds, charges and core levels are used to choose at most three atoms, within 5.5 Å of the defect. On that structure, r²SCAN, the screened hybrid HSE06 and the GGA PBEsol give each one's binding energy as the difference of two total energies (ΔSCF), without and with a whole core hole. Its electron leaves the cell, the valence electrons relax, and the atoms and the other core electrons are held. The hole has no spin, and there is no spin–orbit coupling. Such an energy holds a constant of the PAW file, so only its shift is given, from a reference in the same supercell. Our own code aligns each cell with the perfect one by its far atoms' core levels, and takes out the potential of a charged defect's images, as Kumagai and Oba's point charges (Phys. Rev. B 89, 195205) in the crystal's calculated static permittivity. Bader charges are from critic2, with the smooth valence density summed in the whole density's basins, so they can differ from all-electron ones. The warm-ups start from neutral atoms' density, which in a charged cell draws a harmless warning from VASP's mixer (BRMIX).", "definitions": "A positive shift is to a higher binding energy. It's that between two peaks of one sample, with one Fermi level, in the limit of few defects. A defect that moves the Fermi level also moves all the peaks together, which isn't counted. A charged defect's own potential is counted, with no screening by free carriers or by a nearby defect of the other sign. The initial-state part is from the Kohn–Sham core level in the ground state, and the screening part is the rest, which is negative where the electrons screen the hole better than at the reference. The final state is the one that an SCF with a closed shell reached, and there are no satellites, widths or intensities. Few atoms lie beside a dilute defect, so a shift doesn't show that its peak could be seen. A small v is a vacancy.", "lab_check": "This method missed its lab check, whose mark was a mean miss of 25%. On 36 shifts of a host's atom with one or two known bonds changed, r²SCAN's mean miss was 0.63 eV, or 56% of the measured shifts' mean size (59% in HSE06 and 52% in PBEsol). Of the 34 that were measured at 0.3 eV or more, it gave 33 the right sign and 1 almost no shift, but it gave the smaller shift of Si–H in silicon the wrong sign. All are lines of O, C, Si, Ge or As, so no metal's line was checked, and none was measured at a lone defect in a bulk crystal. They are of the same bond at a surface, at an interface or in a film, where its strain, screening and charge differ. Our shift was too large in 13 of the 14 where our defect was charged (mostly O–H), and too small in 15 of the 22 where it was neutral. On 6 shifts between two forms of a guest, mostly in heavily doped or implanted samples, r²SCAN's mean miss was 2.55 eV (89%), with every sign right. Most of that miss is from two shifts in SiO₂ between forms of opposite charge, which it made about 2.5 times too large.", "known_error": "In our tests in r²SCAN, a cell about twice as large moved 35 shifts at 16 charged defects by a mean 0.02 eV (1.5% of their mean size) and at most 0.08, and 12 shifts at 6 neutral ones by a mean 0.04 eV (6%) and at most 0.15, at a deep defect in silicon. A cutoff of 600 eV with harder PAW files for the light elements moved 20 shifts by a mean 0.01 eV (0.7%). Like atoms' core levels in the perfect cells differ by up to 0.04 eV, and mostly by under 0.01, so a shift of under 0.1 eV means little. Searching 61 defects again, with three times the random moves, found a lower state at 7 of their 183 stable charges (4%).", "notes": ["In our tests on a few gas molecules, the frozen core of this PAW file for Si made Si 2p shifts about 10% larger than all-electron ΔSCF's in PySCF with bonds to F or Cl, and about 20% with bonds to O."], "lines": [{"line": "N 1s", "atom": "N1", "which": "the defect's own N", "neighbours_in_r²SCAN": "1 O at 1.54 Å, 1 Si at 1.77 Å and 2 La at 2.61 to 2.66 Å", "Bader_charge_in_r²SCAN_e": -1.23, "against": "the line of N_O(-1) in the same crystal", "shift_eV": {"r²SCAN": 3.46, "HSE06": 3.52, "PBEsol": 3.26}, "agreement_between_methods": "The three methods agree on the sign. They span 0.26 eV, or 8% of their mean size.", "parts_in_r²SCAN_eV": {"initial_state": 2.74, "screening": 0.72}, "alignment_and_images_included_in_r²SCAN_eV": 0.18, "reference_sites_in_r²SCAN": [{"neighbours": "4 La at 2.33 to 2.39 Å and 3 O at 2.96 to 2.97 Å", "Bader_charge_e": -1.7}]}, {"line": "Si 2p", "atom": "Si2", "which": "the defect's own Si", "neighbours_in_r²SCAN": "3 O at 1.65 to 1.67 Å and 1 N at 1.77 Å", "Bader_charge_in_r²SCAN_e": 3.11, "against": "the line of Si_La(+1) in the same crystal", "shift_eV": {"r²SCAN": -0.15, "HSE06": -0.14, "PBEsol": -0.11}, "agreement_between_methods": "The three methods agree on the sign. They span 0.04 eV, or 30% of their mean size.", "parts_in_r²SCAN_eV": {"initial_state": 0.04, "screening": -0.19}, "alignment_and_images_included_in_r²SCAN_eV": 0.11, "reference_sites_in_r²SCAN": [{"neighbours": "4 O at 1.65 to 1.68 Å", "Bader_charge_e": 3.15}]}, {"line": "O 1s", "atom": "O3", "which": "the O whose bonds the defect changes most, or one of several such, which is on or near a site of its own, 1.5 Å from the nearest part of the defect", "neighbours_in_r²SCAN": "1 N at 1.54 Å and 5 La at 2.62 to 2.94 Å", "Bader_charge_in_r²SCAN_e": -0.96, "against": "the line of O on the same kind of site in the perfect crystal", "shift_eV": {"r²SCAN": 2.36, "HSE06": 2.38, "PBEsol": 2.31}, "shift_from_the_mean_line_of_all_its_sites_eV": {"r²SCAN": 2.1, "HSE06": 2.12, "PBEsol": 2.05}, "agreement_between_methods": "The three methods agree on the sign. They span 0.07 eV, or 3% of their mean size.", "parts_in_r²SCAN_eV": {"initial_state": 2.06, "screening": 0.3}, "alignment_and_images_included_in_r²SCAN_eV": 0.08, "reference_sites_in_r²SCAN": [{"is_this_atom's": true, "share": 0.33, "neighbours": "6 La at 2.73 Å", "Bader_charge_e": -1.44, "shift_from_the_mean_eV": -0.26}, {"share": 0.67, "neighbours": "4 La at 2.37 to 2.45 Å", "Bader_charge_e": -1.36, "shift_from_the_mean_eV": 0.13}]}], "structure_in_r²SCAN": {"shape": "One N lies between the sites, with 1 O at 1.54 Å, 1 Si at 1.77 Å and 2 La at 2.61 to 2.66 Å. One Si lies 0.58 Å from a 7-fold site of La, with 3 O at 1.65 to 1.67 Å and 1 N at 1.77 Å. A 4-fold site of O is empty, 1.58 Å from the N and 2.41 Å from the Si. Those two atoms are 1.77 Å apart. The empty site of O is of kind 2 of 2, which has 4 La at 2.37 to 2.45 Å in the perfect crystal.", "largest_force_eV_per_Å": 0.02, "triplet_above_the_closed_shell_at_this_structure_and_k_point_eV": 3.08, "nearest_and_most_shifted_atoms": {"columns": "atom, x, y and z (Å from the defect's middle), Bader charge (e), and initial-state shift (eV; La 3d, N 1s, O 1s and Si 2p) from its own site in the perfect crystal, or for one of the defect's own atoms from its reference", "rows": ["N1 0.025 0.344 0.699 -1.23 +2.74", "Si2 1.074 -0.684 -0.286 +3.11 +0.04", "O3 0.776 1.375 1.556 -0.96 +2.06", "O4 2.569 0.025 -0.268 -1.55 +0.79", "O5 0.983 -2.328 -0.070 -1.55 +0.65", "O6 0.670 -0.592 -1.908 -1.54 +0.86", "La7 -1.104 2.654 0.250 +2.07 +0.26", "La8 -3.120 -0.868 0.330 +2.09 +0.23", "O9 -2.890 -0.695 -2.068 -1.38 +0.24", "La10 -1.076 0.228 3.114 +2.12 +0.11", "La11 -1.131 0.395 -3.167 +2.08 +0.10", "O12 -1.098 2.503 -2.127 -1.37 +0.29", "O13 -3.038 1.416 1.608 -1.44 +0.20", "O14 -1.549 -2.117 1.800 -1.38 -0.20", "La15 2.833 0.341 -2.935 +2.10 +0.27", "O16 3.232 -2.057 1.919 -1.39 -0.20", "La17 2.823 2.592 0.245 +2.11 +0.50", "La18 2.856 -4.083 0.303 +2.12 +0.34", "La19 -1.126 -4.069 0.318 +2.12 +0.34", "La20 0.865 3.769 -2.837 +2.11 +0.33"]}, "references": {"N_O(-1)": "One N lies on a 4-fold site of O, with 4 La at 2.33 to 2.39 Å and 3 O at 2.96 to 2.97 Å. The site of O that holds N is of kind 2 of 2, which has 4 La at 2.37 to 2.45 Å in the perfect crystal.", "Si_La(+1)": "One Si lies 0.91 Å from a 7-fold site of La, with 4 O at 1.65 to 1.68 Å."}, "primitive_cell_Å": ["3.9352 0.0000 0.0000", "-1.9676 3.4080 0.0000", "0.0000 0.0000 6.1270"], "supercell_matrix": [[2, 4, 0], [2, -2, 0], [-1, -2, -2]], "nearest_image_Å": 13.6}, "run_times": ["r²SCAN relaxation in VASP, with core levels and a triplet's single point, 3 runs (120 atoms): 2,096 to 3,384 s each on 16 vCPUs (AMD EPYC, Intel Xeon).", "r²SCAN relaxation of the perfect cell in VASP, with core levels (120 atoms): 1,021 s on 16 vCPUs (AMD EPYC).", "r²SCAN single point in VASP, and its Bader charges in critic2, 4 runs (120 atoms): 353 to 784 s each on 16 vCPUs (AMD EPYC).", "r²SCAN single points without a core hole and with each, in VASP, from a semilocal warm-up, 4 runs (120 atoms): 1,873 to 4,360 s each on 16 vCPUs (AMD EPYC).", "HSE06 single point without a core hole, in VASP, from a semilocal warm-up, 4 runs (120 atoms): 1,325 to 1,659 s each on 16 vCPUs (AMD EPYC, Intel Xeon).", "HSE06 single point with a core hole, in VASP, from a semilocal warm-up, 7 runs (120 atoms): 1,027 to 2,172 s each on 16 vCPUs (AMD EPYC, Intel Xeon).", "PBEsol single points without a core hole and with each, in VASP, from a semilocal warm-up, 4 runs (120 atoms): 423 to 1,007 s each on 16 vCPUs (AMD EPYC).", "PBEsol single point without a core hole, in VASP, from a semilocal warm-up (120 atoms): 292 s on 16 vCPUs (AMD EPYC)."]}